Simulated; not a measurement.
{"formula": "Fe3Ir", "space_group": "Immm", "property": "magnetic ground state among collinear orders", "method": {"name": "r²SCAN", "program": "dft", "known_error": "On metals of V to Ni other than oxides and halides in our tests, it told rightly whether a magnet has a net moment or is an antiferromagnet in 82 of 96, made strong magnets' net moments 14% too large on average, and gave moments to 13 of 22 that have no magnetic order. Its competing phases and elements may have used one too. Put on one zero, their energies agreed within 0.13 meV per atom in nine of ten, but about one magnetic run in fifty ended in another state."}, "notes": ["The moments are spins alone, and a site's is that within a sphere whose radius is about 0.4 of its atom's shortest bond.", "A label such as Fe1 counts that element's sites, in the structure's order.", "The values with spin–orbit coupling rest on a further run, with no atom moved and the spins started along c. All the others leave it out.", "Moments that are too large can reverse the polarisation's sign, as they do in iron.", "r²SCAN puts the magnetic metals Cr, Fe and Co too low in energy beside many of their compounds, so one that has been made can seem unstable, most of all where that element is among its competing phases.", "In our tests r²SCAN made most magnetic metals' net moments too large, a few by over half. A weak moment can be several times too large, and even a large one may not be real.", "The magnetic orders were compared without spin–orbit coupling, which is strong on Ir, and can change which is lowest."], "caution": "Some of these results are doubtful; see the notes after them.", "values": {"magnetic_order": "ferromagnetic", "kind_of_order_is_decided_in_this_method": true, "net_moment_μB_per_formula_unit": 9.51, "magnetisation_T": 2.18, "site_moments_μB": {"Fe1": 3.01, "Fe2": 3.01, "Ir": 0.83}, "spin_polarisation_at_fermi_level_percent": -10, "with_spin_orbit": {"sizes_of_spin_moments_μB": {"Fe": 3.0, "Ir": 0.8}, "net_spin_moment_μB_per_formula_unit": 9.44}, "without_it_on_the_same_k_points": {"sizes_of_spin_moments_μB": {"Fe": 3.01, "Ir": 0.83}, "net_spin_moment_μB_per_formula_unit": 9.5}, "list_of_orders": [{"order": "parallel spins", "energy_meV_per_magnetic_atom": 0}, {"order": "spins opposed in none of the Fe1–Fe2 pairs at 2.52 Å, half of the Fe2–Fe2 pairs at 2.55 Å and half of the Fe1–Fe2 pairs at 2.97 Å", "energy_meV_per_magnetic_atom": 183}, {"order": "spins opposed in half of the Fe1–Fe2 pairs at 2.52 Å, none of the Fe2–Fe2 pairs at 2.55 Å and half of the Fe1–Fe2 pairs at 2.97 Å", "energy_meV_per_magnetic_atom": 192}, {"order": "spins opposed in all of the Fe1–Fe2 pairs at 2.52 Å, none of the Fe2–Fe2 pairs at 2.55 Å and all of the Fe1–Fe2 pairs at 2.97 Å", "energy_meV_per_magnetic_atom": 322}]}, "structure": {"cell": {"a": 2.918, "b": 4.172, "c": 8.342}, "sites": [["Fe", "2a", 0, 0, 0], ["Fe", "4j", 0.5, 0, 0.2464], ["Ir", "2c", 0.5, 0.5, 0]], "relaxed_in": "r²SCAN", "starting_structure": "a calculated one from the Alexandria database"}, "ground_state": {"method": "r²SCAN", "program": "dft", "energy_above_hull_meV_per_atom": 7}, "notes_on_the_results": {"notes": ["By their coarse meshes of k-points, the list's energies can be several meV off.", "The polarisation is averaged over about 0.1 eV, and is negative since it favours the minority spin.", "The crystal lies 7 meV per atom above another structure of this formula, one built by analogy with a form of Fe₃Co, in space group P4/mmm.", "This is the lowest state found from 14 collinear starts. The list's distances and energies, per Fe, are from rougher runs with fewer k-points, on the structure relaxed from parallel spins. With the two compared states relaxed and with the full k-points, the best other state lies 173 meV per Fe higher. The list leaves out further states, from +246 up."]}}